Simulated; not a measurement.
{"material": "amorphous Si₀.₇Ca₀.₃O₁.₇ on Si", "family": "amorphous insulators on silicon, germanium and other cubic channels", "design": {"channel": "Si", "host": "Si", "guest": "Ca", "share": 0.3, "nitrogen": 0}, "what": "one cell of amorphous Si₀.₇Ca₀.₃O₁.₇", "formula": "Ca13O73Si30", "method": "Quenched from the melt with the learned potential PET-MAD, which also gave the vibrations, and relaxed with its cell in r²SCAN (our DFT code). The gap with vibrations is from one snapshot, so its difference from the gap at rest is noisy. A gap is at Γ. It passes over one filled level for every 20 anions, and up to as many empty ones that are spread over fewer than ten atoms. The optical permittivity is from r²SCAN in VASP.", "check_against_measurements": {"summary": "This method failed its check, against internal photoemission from one group on 12 channels and photoemission from seven groups on silicon. Between channels, a change in the insulator's conduction edge over the channel's valence edge was 0.68 eV off (root mean square), where 0.5 was allowed and predicting no change gives 0.70. A change of insulator was 0.69 eV off for electrons, against 0.64, and 0.87 for holes, against 0.92. Without silica, both were about twice as far off as predicting no change. Against internal photoemission, the conduction edges of insulators other than silica lay 0.5 eV too low on silicon, on average, and 0.5 eV too high on germanium. Barriers for holes were 0.7 eV too high on average, and Al₂O₃'s and HfO₂'s on silicon 0.9 to 2.3 eV too high. Nine of the alloy channels weren't compared, SiGe among them. The channel's gap, which the barrier for electrons subtracts, is unchecked, as are the density, the permittivity and the bonds.", "properties": {}}, "caveats": ["By our own rule, a cell is partly crystallised if its cations' strongest Bragg peak is over half a perfect crystal's. Glassy ones have 0.15 to 0.4 of it, and some lie between.", "The hybrid's gaps of these glasses can miss those of real films by about 2 eV either way. Silica's is 9.9 eV against a measured 8.9 (Afanas'ev and Stesmans, 2000)."], "quench_ps": 13.8, "partly_crystallised": false, "density_g_cm3": 2.37, "optical_permittivity_zz": 2.314, "gap_ev": {"r2scan": 4.848, "hse06": 5.855, "dielectric_dependent_pbe0": 8.362, "dielectric_dependent_pbe0_with_vibrations": 8.261}, "cations": {"Ca": {"anions_around": 5.615, "median_bond_angstrom": 2.358}, "Si": {"anions_around": 4.0, "median_bond_angstrom": 1.628}}, "largest_force_left_ev_angstrom": 0.057, "structure_from_learned_potential": {"lattice_angstrom": [[12.177, 0.0, 0.0], [0.0, 12.177, 0.0], [0.0, 0.0, 12.177]], "sites_fractional": [["O", 0.7833, 0.0703, 0.9992], ["O", 0.429, 0.0556, 0.613], ["O", 0.0692, 0.2619, 0.0185], ["O", 0.3576, 0.2515, 0.5581], ["Si", 0.4184, 0.8516, 0.8378], ["Si", 0.8701, 0.7271, 0.4475], ["Ca", 0.4783, 0.5546, 0.3158], ["Si", 0.0416, 0.1388, 0.9843], ["O", 0.4591, 0.4266, 0.4525], ["O", 0.8489, 0.938, 0.7032], ["O", 0.1311, 0.8241, 0.4426], ["Si", 0.7225, 0.9699, 0.7349], ["O", 0.4901, 0.9062, 0.4826], ["O", 0.0094, 0.7146, 0.0495], ["Ca", 0.2395, 0.2759, 0.9113], ["Si", 0.9619, 0.8787, 0.7412], ["Ca", 0.1851, 0.7354, 0.7124], ["O", 0.2864, 0.1837, 0.2098], ["O", 0.9186, 0.8519, 0.4401], ["Ca", 0.1586, 0.2484, 0.6017], ["O", 0.1768, 0.5864, 0.0994], ["Si", 0.2149, 0.2798, 0.274], ["O", 0.4288, 0.9638, 0.9147], ["Si", 0.6549, 0.3659, 0.9573], ["O", 0.372, 0.5311, 0.175], ["O", 0.6535, 0.2106, 0.2418], ["Si", 0.3505, 0.3663, 0.485], ["O", 0.7317, 0.2646, 0.9171], ["O", 0.53, 0.7292, 0.3309], ["O", 0.7928, 0.1739, 0.3956], ["O", 0.4806, 0.2188, 0.7327], ["O", 0.1827, 0.1357, 0.734], ["O", 0.6796, 0.8803, 0.8226], ["Si", 0.7866, 0.2087, 0.2683], ["O", 0.0409, 0.4438, 0.4797], ["O", 0.1994, 0.378, 0.7528], ["O", 0.4674, 0.2823, 0.1841], ["O", 0.417, 0.4209, 0.7304], ["O", 0.0202, 0.8285, 0.6292], ["Si", 0.8561, 0.0223, 0.1015], ["Si", 0.9857, 0.6927, 0.9201], ["Si", 0.521, 0.3438, 0.7598], ["O", 0.6173, 0.4224, 0.2898], ["Si", 0.1082, 0.7132, 0.3748], ["O", 0.5124, 0.7607, 0.8742], ["O", 0.6665, 0.8924, 0.3626], ["O", 0.764, 0.5982, 0.1163], ["O", 0.6086, 0.7543, 0.5332], ["Si", 0.5737, 0.8162, 0.4177], ["O", 0.9852, 0.5369, 0.1903], ["Si", 0.5934, 0.3253, 0.2047], ["Si", 0.7076, 0.1334, 0.9143], ["Si", 0.7697, 0.5923, 0.9877], ["O", 0.095, 0.6464, 0.8624], ["O", 0.5805, 0.1125, 0.9475], ["O", 0.0502, 0.0175, 0.5095], ["O", 0.8289, 0.4059, 0.4596], ["O", 0.6744, 0.5458, 0.568], ["Si", 0.0852, 0.5624, 0.5063], ["Ca", 0.6475, 0.0674, 0.4194], ["O", 0.1812, 0.611, 0.422], ["Si", 0.4648, 0.1826, 0.6039], ["O", 0.8399, 0.102, 0.208], ["Si", 0.2937, 0.4598, 0.7011], ["O", 0.9944, 0.6572, 0.44], ["O", 0.5652, 0.199, 0.5219], ["O", 0.1592, 0.0814, 0.9401], ["O", 0.2797, 0.4409, 0.9919], ["Si", 0.9308, 0.379, 0.5376], ["O", 0.7193, 0.4804, 0.9255], ["O", 0.0926, 0.7227, 0.2463], ["O", 0.6735, 0.6831, 0.7291], ["Si", 0.6412, 0.7543, 0.8386], ["Ca", 0.9759, 0.1429, 0.405], ["O", 0.0918, 0.5981, 0.6294], ["O", 0.9834, 0.2576, 0.5456], ["Ca", 0.7555, 0.4852, 0.7264], ["O", 0.9828, 0.0544, 0.0666], ["O", 0.4507, 0.8724, 0.7081], ["O", 0.3792, 0.1781, 0.0006], ["O", 0.8173, 0.7087, 0.5683], ["Si", 0.2673, 0.4816, 0.1177], ["Ca", 0.0121, 0.3523, 0.1663], ["Si", 0.104, 0.0735, 0.8142], ["Ca", 0.6427, 0.3751, 0.4946], ["Ca", 0.0496, 0.4873, 0.771], ["Ca", 0.809, 0.4998, 0.2803], ["O", 0.4616, 0.0592, 0.1252], ["O", 0.8278, 0.8996, 0.1273], ["O", 0.8446, 0.3194, 0.2285], ["Si", 0.03, 0.8916, 0.5063], ["Ca", 0.7244, 0.7821, 0.2128], ["O", 0.2726, 0.3241, 0.3851], ["O", 0.6355, 0.9714, 0.6311], ["Si", 0.3976, 0.1792, 0.1391], ["O", 0.99, 0.1362, 0.8572], ["O", 0.6292, 0.3678, 0.6927], ["O", 0.6372, 0.3649, 0.0859], ["O", 0.7023, 0.6975, 0.94], ["O", 0.3014, 0.796, 0.849], ["Ca", 0.28, 0.6224, 0.9264], ["Si", 0.689, 0.6708, 0.5926], ["O", 0.8898, 0.5953, 0.9186], ["O", 0.9164, 0.429, 0.6625], ["O", 0.066, 0.9497, 0.7834], ["Si", 0.06, 0.6346, 0.1469], ["O", 0.724, 0.0895, 0.7898], ["O", 0.2819, 0.582, 0.7457], ["Si", 0.5014, 0.9455, 0.6099], ["Si", 0.464, 0.0681, 0.9878], ["O", 0.204, 0.3857, 0.1904], ["O", 0.8023, 0.6816, 0.3476], ["O", 0.5399, 0.361, 0.8918], ["O", 0.2723, 0.4419, 0.5668], ["O", 0.9386, 0.7907, 0.8393], ["O", 0.0938, 0.2375, 0.2953]]}, "structure_after_r2scan": {"lattice_angstrom": [[12.347, -0.361, 0.228], [-0.361, 12.158, -0.106], [0.228, -0.106, 11.833]], "sites_fractional": [["O", 0.7665, 0.086, 0.0234], ["O", 0.4343, 0.0383, 0.6343], ["O", 0.0255, 0.3534, 0.9952], ["O", 0.3433, 0.2162, 0.5562], ["Si", 0.4228, 0.8308, 0.8366], ["Si", 0.88, 0.7138, 0.4563], ["Ca", 0.4853, 0.5491, 0.3546], ["Si", 0.0218, 0.2269, 0.9624], ["O", 0.4507, 0.3957, 0.4617], ["O", 0.8552, 0.9181, 0.7129], ["O", 0.1393, 0.8193, 0.4578], ["Si", 0.7327, 0.9596, 0.7408], ["O", 0.5161, 0.9139, 0.4805], ["O", 0.0275, 0.7075, 0.0612], ["Ca", 0.2983, 0.2981, 0.8946], ["Si", 0.9728, 0.8946, 0.7639], ["Ca", 0.1884, 0.7232, 0.708], ["O", 0.2758, 0.166, 0.2046], ["O", 0.9277, 0.8409, 0.4718], ["Ca", 0.1365, 0.1917, 0.5335], ["O", 0.1831, 0.5688, 0.1083], ["Si", 0.2027, 0.2579, 0.2721], ["O", 0.4337, 0.9442, 0.917], ["Si", 0.656, 0.3683, 0.9458], ["O", 0.3574, 0.5201, 0.2299], ["O", 0.6479, 0.2116, 0.2245], ["Si", 0.339, 0.3353, 0.4911], ["O", 0.727, 0.2653, 0.9089], ["O", 0.5301, 0.7267, 0.3439], ["O", 0.7577, 0.1914, 0.4021], ["O", 0.4758, 0.2247, 0.7269], ["O", 0.1651, 0.148, 0.7035], ["O", 0.6745, 0.868, 0.8227], ["Si", 0.773, 0.2239, 0.2721], ["O", 0.0314, 0.4303, 0.4807], ["O", 0.2077, 0.4188, 0.7966], ["O", 0.4608, 0.2731, 0.1832], ["O", 0.4077, 0.4163, 0.7388], ["O", 0.0487, 0.8579, 0.6528], ["Si", 0.8675, 0.0604, 0.1011], ["Si", 0.0055, 0.6906, 0.927], ["Si", 0.5186, 0.3528, 0.7491], ["O", 0.6121, 0.4177, 0.2904], ["Si", 0.1188, 0.7044, 0.3896], ["O", 0.5081, 0.74, 0.8768], ["O", 0.6728, 0.9021, 0.3267], ["O", 0.7702, 0.6123, 0.1069], ["O", 0.6577, 0.7834, 0.5169], ["Si", 0.593, 0.8237, 0.4062], ["O", 0.9854, 0.539, 0.2071], ["Si", 0.5855, 0.3245, 0.1978], ["Si", 0.708, 0.1332, 0.9188], ["Si", 0.7758, 0.5946, 0.9742], ["O", 0.1071, 0.635, 0.868], ["O", 0.5796, 0.1039, 0.939], ["O", 0.0568, 0.0195, 0.4917], ["O", 0.8174, 0.4081, 0.5026], ["O", 0.6307, 0.5589, 0.51], ["Si", 0.0763, 0.5489, 0.5201], ["Ca", 0.6112, 0.0706, 0.376], ["O", 0.1806, 0.6036, 0.4419], ["Si", 0.4537, 0.167, 0.6031], ["O", 0.8378, 0.1162, 0.2256], ["Si", 0.2929, 0.4645, 0.6986], ["O", 0.9982, 0.6476, 0.4487], ["O", 0.5481, 0.1832, 0.5093], ["O", 0.142, 0.1741, 0.9267], ["O", 0.3181, 0.4422, 0.0148], ["Si", 0.9256, 0.3594, 0.5504], ["O", 0.7302, 0.4787, 0.9126], ["O", 0.1142, 0.7162, 0.2573], ["O", 0.651, 0.6711, 0.7092], ["Si", 0.6333, 0.7394, 0.8282], ["Ca", 0.9324, 0.1125, 0.3968], ["O", 0.0749, 0.5829, 0.6475], ["O", 0.9605, 0.2355, 0.5302], ["Ca", 0.7749, 0.4898, 0.6799], ["O", 0.9681, 0.1463, 0.059], ["O", 0.4684, 0.8517, 0.7053], ["O", 0.3811, 0.1594, 0.9947], ["O", 0.8143, 0.6652, 0.5684], ["Si", 0.2754, 0.4753, 0.1404], ["Ca", 0.0085, 0.3582, 0.187], ["Si", 0.0852, 0.125, 0.8056], ["Ca", 0.6356, 0.3579, 0.4829], ["Ca", 0.0326, 0.4549, 0.8163], ["Ca", 0.797, 0.5159, 0.2665], ["O", 0.4566, 0.0517, 0.1287], ["O", 0.8798, 0.9341, 0.1167], ["O", 0.8341, 0.3363, 0.2353], ["Si", 0.0437, 0.8934, 0.5182], ["Ca", 0.7757, 0.8002, 0.1965], ["O", 0.2587, 0.2933, 0.3902], ["O", 0.6473, 0.9763, 0.6413], ["Si", 0.3905, 0.1671, 0.1366], ["O", 0.9786, 0.2007, 0.834], ["O", 0.6232, 0.3875, 0.6763], ["O", 0.6309, 0.3723, 0.0784], ["O", 0.7066, 0.688, 0.9199], ["O", 0.3027, 0.7802, 0.8482], ["Ca", 0.2802, 0.5966, 0.9127], ["Si", 0.6766, 0.6668, 0.5698], ["O", 0.8997, 0.602, 0.9152], ["O", 0.9234, 0.3983, 0.6826], ["O", 0.0344, 0.9994, 0.8207], ["Si", 0.0735, 0.6272, 0.1569], ["O", 0.7497, 0.0774, 0.8026], ["O", 0.3061, 0.5944, 0.7071], ["Si", 0.5186, 0.9423, 0.6162], ["Si", 0.4653, 0.0541, 0.9868], ["O", 0.199, 0.3655, 0.1912], ["O", 0.8214, 0.6927, 0.3414], ["O", 0.5412, 0.3625, 0.8845], ["O", 0.2606, 0.4077, 0.576], ["O", 0.9732, 0.7978, 0.856], ["O", 0.0811, 0.2138, 0.3008]]}, "run_times": ["r²SCAN and HSE06 on the channel's crystal in our DFT code (8 atoms): 26 s on 16 vCPUs (Intel Xeon).", "melt, quench and vibrations of the glass with PET-MAD, 6 runs (116 atoms): 2,373 to 3,043 s each on 4 vCPUs (AMD EPYC).", "r²SCAN relaxation of the glass in our DFT code, 6 runs (116 atoms): 282 to 1,093 s each on 16 vCPUs (AMD EPYC, Intel Xeon).", "levels of the glass in our DFT code, once with HSE06 and twice with dielectric-dependent PBE0, 6 runs (116 atoms): 269 to 482 s each on 16 vCPUs (AMD EPYC, Intel Xeon).", "melt and quench of the insulator on the channel with PET-MAD, 10 runs (231 atoms): 1,074 to 1,329 s each on 16 vCPUs (AMD EPYC).", "r²SCAN relaxation of the stack in our DFT code, 10 runs (231 atoms): 132 to 543 s each on 16 vCPUs (AMD EPYC, Intel Xeon)."]}